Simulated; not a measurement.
{"title": "AsH₃(g) → AsH₂* + H*, at two bonded surface atoms (bare Ga and bare As) on GaAs(110), strained by −3.0% in its plane", "sort": "dissociative adsorption", "process": "epitaxy on GaAs from the vapour, or its doping, pretreatment or contamination", "equation": "AsH₃(g) → AsH₂* + H*", "surface": "GaAs(110), strained by −3.0% in its plane: unreconstructed, and the face of cleavage rather than the usual one of growth. It is clean. The site is two bonded surface atoms (Ga and As), which are bare. In the equation, * marks a group on the surface.", "molecules": ["arsine"], "series": [{"series": "dissociative adsorption, as the strain changes (reaction: AsH₃(g) → AsH₂* + H*; crystal: GaAs; face: (110); cover of the other sites: none; at two bonded surface atoms (bare Ga and bare As))", "what_changes": "the strain", "here": "strained by −3.0% in its plane"}, {"series": "dissociative adsorption, as the reaction changes (crystal: GaAs; face: (110); cover of the other sites: none; strain: strained by −3.0% in its plane; at two bonded surface atoms (bare Ga and bare As))", "what_changes": "the reaction", "here": "AsH₃(g) → AsH₂* + H*"}], "method": {"slab": "The slab has 5 atomic layers, and was built, before its strain, at the bulk's r²SCAN+rVV10 lattice constants. Its lowest layer is held, as is the underside's ending of H. The top's reconstruction and cover were chosen, and weren't tested against others. For this record DFT relaxed all but the 24 held atoms of the slab's 72 (Ga₃₀As₃₀H₁₂), in a periodic cell of 11.62 by 10.96 Å at 90° (1.27 nm²) that is 25 Å high.", "dft": "Plane-wave PAW DFT in our DFT code, with a cutoff of 510 eV (around which the plane waves fade out), a 2×2 mesh of k-points shifted from Γ by 0.5 and 0.5 of a step, Gaussian smearing of 0.02 eV and a dipole correction. Each gas is one molecule in a box, at the same cutoff. Structures were converged on r²SCAN+rVV10's own forces, to 0.03 eV/Å unless a doubt says otherwise, by our optimiser, in which a learned potential only chooses the next point. Each energy is then a single point with a search for lower electronic states, magnetic ones included. The values in HSE06-D3(BJ), rev-vdW-DF2, RPBE and ωB97M-V are such single points on r²SCAN+rVV10's structures, and not those methods' own minima or saddles. RPBE has no dispersion term, so can put a state that dispersion binds, as it does a large adsorbed molecule, far too high.", "search": "Paths were searched with the potential PET-MAD (PET-MAD-S 1.6, learned from r²SCAN without spin), with D3(BJ) added. From 2 choices of reacting atoms it relaxed 100 poses with the bonds half made, tried to climb from 13 of them to saddles, and drove the bonds from 10 other starts, and found 15 paths, repeats included. The choices were of these sorts: AsH₂ goes to the Ga atom and H to the As atom; AsH₂ goes to the As atom and H to the Ga atom. 4 of the lowest paths were then tried in DFT. The record gives one that runs downhill from the gas if there is one, and otherwise the lowest, preferring those without side reactions. Each saddle has a negative curvature in DFT, and was followed down on both sides. A lower path, or another reaction altogether, may exist. Any barrier between the gas and the path's start wasn't searched for in DFT.", "zero_point_terms": "They are harmonic, from the vibrations of 10 atoms at and around the reacting bonds, with all the others held. Each is for r²SCAN+rVV10's own states, and needn't suit a method whose value is between others.", "warnings": "The optimiser's points go through the program's interface for dynamics, which can warn of a trajectory's energy whenever the search jumps to an unrelated structure. A real change of electronic state at a given structure shows against its single point, and is then listed as a doubt."}, "known_errors": ["This sort of step missed our check against measurements. Against 3 measured activation energies of hydrides' and HCl's sticking on Si(001) and Ge(001), with zero-point terms added and the lowest of our mechanisms for each, r²SCAN+rVV10 was off by 0.33 eV on average (98% of their mean size), and too low in each. On the same structures the error was 0.26 eV (77%) in HSE06-D3(BJ), 0.21 eV (62%) in rev-vdW-DF2, 0.19 eV (57%) in RPBE. An apparent activation energy of sticking is only a rough measure of the saddle's energy from the gas.", "In 94 random steps of this kind, a second search with two to four times the tries found a path more than 0.1 eV lower, or one with no barrier, in 6, where barriers averaged 1.0 eV. Six slower ones hadn't ended, and neither search can find a mechanism that wasn't among its routes.", "On our structures, mostly of non-metals, VASP's single points repeated 133 of r²SCAN+rVV10's barriers to 0.008 eV on average (1% of their mean size), and 159 reaction energies to 0.012 eV (1%). A finer k-mesh moved such values by under 0.01 eV on average (under 1%), and by 0.17 eV at most.", "Energies are electronic ones, extrapolated to no smearing, with no zero-point, thermal or entropy terms and no spin–orbit coupling. They hold for this slab and coverage, and the slab's size wasn't varied for this case."], "reacting_bonds": {"site_and_mechanism": "AsH₂ goes to the Ga atom and H to the As atom", "bonds_to_form": ["As73–Ga8", "H74–As4"], "bonds_to_break": ["As73–H74"]}, "outcome": "One saddle was found on the path.", "values": [{"quantity": "barrier", "definition": "The energy of the saddle less that of the adsorbed complex. The path itself starts 0.33 eV above the latter, and no barrier between those two was calculated.", "eV": {"r²SCAN+rVV10": 1.2, "HSE06-D3(BJ)": 1.27, "rev-vdW-DF2": 1.08, "RPBE": 1.11, "ωB97M-V": 1.5}, "agreement": "The slab's 4 methods with dispersion span 0.42 eV, or 35% of r²SCAN+rVV10's value.", "zero_point_term_to_add_eV": {"r²SCAN+rVV10": -0.1}}, {"quantity": "saddle's energy from the gas", "definition": "The energy of the saddle less that of the reactants apart. It's negative where the saddle lies below the gas's level.", "eV": {"r²SCAN+rVV10": 0.56, "HSE06-D3(BJ)": 0.44, "rev-vdW-DF2": 0.6, "RPBE": 1.1, "ωB97M-V": 0.85}, "agreement": "The slab's 4 methods with dispersion agree on the sign, and span 0.41 eV, or 73% of r²SCAN+rVV10's value. RPBE, without dispersion, has the same sign as r²SCAN+rVV10.", "zero_point_term_to_add_eV": {"r²SCAN+rVV10": -0.04}}, {"quantity": "reverse barrier", "definition": "The energy of the saddle less that of the path's end.", "eV": {"r²SCAN+rVV10": 0.64, "HSE06-D3(BJ)": 0.7, "rev-vdW-DF2": 0.61, "RPBE": 0.59, "ωB97M-V": 0.95}, "agreement": "The slab's 4 methods with dispersion span 0.34 eV, or 53% of r²SCAN+rVV10's value.", "zero_point_term_to_add_eV": {"r²SCAN+rVV10": -0.07}}, {"quantity": "adsorption energy", "definition": "The energy of the adsorbed complex less that of the reactants apart. It's negative where the gas binds, before it reacts. Only places near the reacting sites were searched.", "eV": {"r²SCAN+rVV10": -0.64, "HSE06-D3(BJ)": -0.82, "rev-vdW-DF2": -0.49, "RPBE": -0.01, "ωB97M-V": -0.65}, "agreement": "The slab's 4 methods with dispersion agree on the sign, and span 0.33 eV, or 52% of r²SCAN+rVV10's value.", "zero_point_term_to_add_eV": {"r²SCAN+rVV10": 0.06}}, {"quantity": "reaction energy", "definition": "The energy of the path's end less that of the reactants apart. It's negative where the step releases energy. The product is the minimum in which this path ends, and may not be the lowest.", "eV": {"r²SCAN+rVV10": -0.08, "HSE06-D3(BJ)": -0.26, "rev-vdW-DF2": -0.01, "RPBE": 0.51, "ωB97M-V": -0.1}, "agreement": "The slab's 4 methods with dispersion agree on the sign, and span 0.25 eV. RPBE, without dispersion, has the opposite sign to r²SCAN+rVV10.", "zero_point_term_to_add_eV": {"r²SCAN+rVV10": 0.02}}, {"quantity": "reaction energy to the lowest product found", "definition": "The same equation's energy, to the lowest product of a separate search over sites and conformers, which a learned potential proposed and DFT relaxed. No path to that product was calculated. This case's series take this value. Its route or site, before it relaxed: AsH₂ goes to the Ga atom and H to the As atom. In it As4 is bonded to H74, Ga7, Ga16 and Ga8; Ga8 is bonded to As5, As73, As20 and As4; As73 is bonded to H75, H76 and Ga8; H74 is bonded to As4.", "eV": {"r²SCAN+rVV10": -0.69, "HSE06-D3(BJ)": -0.88, "rev-vdW-DF2": -0.54, "RPBE": -0.06, "ωB97M-V": -0.71}, "agreement": "The slab's 4 methods with dispersion agree on the sign, and span 0.34 eV, or 49% of r²SCAN+rVV10's value. RPBE, without dispersion, has the same sign as r²SCAN+rVV10."}], "rate_constants": {"about": "log₁₀ of rates in s⁻¹ over one saddle at one site, by harmonic transition-state theory. Each takes its method's energies, and r²SCAN+rVV10's quantum vibrations of the atoms that the zero-point terms cover, with those under 50 cm⁻¹ raised to that. The spread is that of the methods with dispersion. It isn't the whole error, since tunnelling, other paths, anharmonic motion and the other atoms' entropy are left out. None is given where a barrier is too low for the theory, or from a molecule that the method binds by under 3kT. They haven't been checked against measurements, and aren't rates of growth or etching.", "tables": [{"of": "From the gas over the saddle. It's for a free site and an ideal gas at 1 Torr, and holds while adsorbed molecules mostly desorb again. None is given where they would mostly fill the site.", "rates": [{"celsius": 400, "log10_per_second": {"r²SCAN+rVV10": -1.6, "HSE06-D3(BJ)": -0.8, "rev-vdW-DF2": -1.9, "RPBE": -5.7, "ωB97M-V": -3.8}, "spread_in_decades": 3.0}, {"celsius": 550, "log10_per_second": {"r²SCAN+rVV10": -0.8, "HSE06-D3(BJ)": -0.1, "rev-vdW-DF2": -1.0, "RPBE": -4.1, "ωB97M-V": -2.6}, "spread_in_decades": 2.5}, {"celsius": 700, "log10_per_second": {"r²SCAN+rVV10": -0.1, "HSE06-D3(BJ)": 0.4, "rev-vdW-DF2": -0.4, "RPBE": -3.0, "ωB97M-V": -1.7}, "spread_in_decades": 2.1}]}, {"of": "From the adsorbed complex over the saddle. The molecule can desorb instead, so this doesn't rank gases by how readily they react.", "rates": [{"celsius": 400, "log10_per_second": {"r²SCAN+rVV10": 4.4, "HSE06-D3(BJ)": 3.9, "rev-vdW-DF2": 5.3, "RPBE": null, "ωB97M-V": 2.1}, "spread_in_decades": 3.2}, {"celsius": 550, "log10_per_second": {"r²SCAN+rVV10": 5.9, "HSE06-D3(BJ)": 5.5, "rev-vdW-DF2": 6.6, "RPBE": null, "ωB97M-V": 4.1}, "spread_in_decades": 2.5}, {"celsius": 700, "log10_per_second": {"r²SCAN+rVV10": 7.0, "HSE06-D3(BJ)": 6.6, "rev-vdW-DF2": 7.6, "RPBE": null, "ωB97M-V": 5.5}, "spread_in_decades": 2.1}]}, {"of": "Backwards from the path's end over the saddle.", "rates": [{"celsius": 400, "log10_per_second": {"r²SCAN+rVV10": 8.2, "HSE06-D3(BJ)": 7.7, "rev-vdW-DF2": 8.4, "RPBE": 8.6, "ωB97M-V": 5.9}, "spread_in_decades": 2.5}, {"celsius": 550, "log10_per_second": {"r²SCAN+rVV10": 9.0, "HSE06-D3(BJ)": 8.6, "rev-vdW-DF2": 9.2, "RPBE": 9.3, "ωB97M-V": 7.1}, "spread_in_decades": 2.1}, {"celsius": 700, "log10_per_second": {"r²SCAN+rVV10": 9.6, "HSE06-D3(BJ)": 9.3, "rev-vdW-DF2": 9.8, "RPBE": 9.9, "ωB97M-V": 8.0}, "spread_in_decades": 1.8}]}]}, "states": {"about": "All of these are r²SCAN+rVV10's, unless a key names another method. An atom's number is its place in the cell, and a bonded neighbour is any atom within about 1.3 times the sum of the covalent radii, which at a saddle can be a mere contact. Energies count from the surface before the step, with any arriving gas far away. An imaginary wavenumber is from DFT's curvature along a direction that the optimiser's model gave, so its size is a lower limit. Stiff vibrations are the harmonic ones above 1300 cm⁻¹, of the atoms around the reacting bonds alone. A slab's gap and edges are those of the whole thin slab at its k-points, surface states and underside included, so they aren't the material's own. Those points omit Γ, so they can overstate even the slab's gap, and serve only to compare states. Where a molecule has no bound empty level, its LUMO is a state of its box. The dipole is the whole cell's, and is positive where its positive end is on top.", "in_order": [{"state": "the surface before the step", "is": "a minimum", "bonded_neighbours_Å": {"As4": "Ga7 2.39, Ga8 2.39, Ga16 2.47", "Ga8": "As5 2.38, As4 2.39, As20 2.40"}, "bader_charges_e": {"As4": -0.63, "Ga8": 0.68}, "gap_eV": {"r²SCAN+rVV10": 1.67, "HSE06-D3(BJ)": 2.05}, "band_edges_from_the_vacuum_eV": {"r²SCAN+rVV10": {"highest_filled": -5.37, "lowest_empty": -3.71}, "HSE06-D3(BJ)": {"highest_filled": -5.54, "lowest_empty": -3.5}}, "dipole_e_Å": -0.09}, {"state": "the arriving gas", "is": "a molecule of AsH₃", "lengths_Å": {"As73–H74": 1.52}, "stiff_vibrations_per_cm": [2189, 2204, 2204], "bonded_neighbours_Å": {"As73": "H76 1.52, H75 1.52, H74 1.52", "H74": "As73 1.52"}, "bader_charges_e": {"As73": 0.75, "H74": -0.25}, "homo_lumo_gap_eV": {"r²SCAN+rVV10": 6.79, "HSE06-D3(BJ)": 6.85}}, {"state": "the adsorbed complex", "is": "a minimum off the path, the lowest that was found with the gas whole, which may lie at another site", "energy_eV": -0.64, "lengths_Å": {"As73–H74": 1.5, "As73–Ga8": 2.63, "As73–As4": 3.65}, "stiff_vibrations_per_cm": [2217, 2242, 2265], "bonded_neighbours_Å": {"As4": "Ga7 2.38, Ga8 2.42, Ga16 2.45", "Ga8": "As20 2.41, As5 2.42, As4 2.42, As73 2.63", "As73": "H76 1.50, H74 1.50, H75 1.51, Ga8 2.63", "H74": "As73 1.50"}, "bader_charges_e": {"As4": -0.67, "Ga8": 0.71, "As73": 0.74, "H74": -0.2, "sum over the atoms from the gas": 0.12}, "gap_eV": {"r²SCAN+rVV10": 1.7, "HSE06-D3(BJ)": 2.09}, "dipole_e_Å": 0.26}, {"state": "the path's start", "is": "a minimum", "energy_eV": -0.31, "lengths_Å": {"As73–Ga8": 3.41, "H74–As4": 3.62, "As73–H74": 1.54}}, {"state": "the saddle", "is": "a saddle", "energy_eV": 0.56, "lengths_Å": {"As73–Ga8": 2.6, "H74–As4": 1.86, "As73–H74": 2.04}, "angles_deg": {"H74–As73–Ga8": 42, "As73–H74–As4": 165}, "imaginary_wavenumber_per_cm": 617, "stiff_vibrations_per_cm": [2150, 2172], "bonded_neighbours_Å": {"As4": "H74 1.86, Ga7 2.40, Ga16 2.47, Ga8 2.64", "Ga8": "H74 1.74, As5 2.39, As20 2.40, As73 2.60, As4 2.64", "As73": "H75 1.52, H76 1.52, Ga8 2.60", "H74": "Ga8 1.74, As4 1.86"}, "bader_charges_e": {"As4": -0.52, "Ga8": 0.74, "As73": 0.38, "H74": -0.15, "sum over the atoms from the gas": -0.24}, "gap_eV": {"r²SCAN+rVV10": 1.7, "HSE06-D3(BJ)": 2.08}, "dipole_e_Å": -0.05}, {"state": "the path's end", "is": "a minimum", "energy_eV": -0.08, "lengths_Å": {"As73–Ga8": 2.43, "H74–As4": 1.55, "As73–H74": 3.58}, "stiff_vibrations_per_cm": [1929, 2131, 2176], "bonded_neighbours_Å": {"As4": "H74 1.55, Ga7 2.40, Ga16 2.46, Ga8 2.93", "Ga8": "H74 1.95, As5 2.40, As73 2.43, As20 2.45, As4 2.93", "As73": "H75 1.52, H76 1.53, Ga8 2.43", "H74": "As4 1.55, Ga8 1.95"}, "bader_charges_e": {"As4": -0.21, "Ga8": 0.73, "As73": 0.32, "H74": -0.3, "sum over the atoms from the gas": -0.48}, "gap_eV": {"r²SCAN+rVV10": 1.73, "HSE06-D3(BJ)": 2.12}, "dipole_e_Å": -0.1, "other_bonds_since_the_reactants": "Ga8–H74 formed, and As4–Ga8 parted"}]}, "structures": {"about": "Positions in Å of the reacting groups and the atoms that hold them, with the vacuum along +z. The slab is periodic in its plane, so two bonded atoms may be printed a cell apart. The minima and saddles are r²SCAN+rVV10's.", "the path's start": "As4 1.93 3.79 15.70; As5 5.81 3.77 15.68; Ga7 0.00 5.00 15.01; Ga8 3.87 5.03 15.06; Ga16 1.93 2.71 13.48; As20 3.88 6.74 13.37; As73 4.57 6.56 18.03; H74 4.06 6.58 16.58; H75 3.47 7.53 18.43; H76 3.69 5.36 18.36", "the saddle": "As4 1.90 3.72 15.68; As5 5.80 3.73 15.70; Ga7 -0.04 4.96 15.02; Ga8 4.01 5.24 15.25; Ga16 1.96 2.72 13.42; As20 3.86 6.74 13.38; As73 3.83 6.54 17.49; H74 2.71 5.24 16.40; H75 2.34 6.70 17.75; H76 3.91 5.26 18.32", "the path's end": "As4 1.91 3.83 15.57; As5 5.78 3.78 15.71; Ga7 -0.11 4.97 14.99; Ga8 4.24 5.61 15.56; Ga16 1.90 2.65 13.41; As20 3.92 6.76 13.42; As73 3.69 6.74 17.65; H74 2.60 4.96 14.75; H75 2.21 6.43 17.48; H76 3.92 5.41 18.37"}, "run_times": ["relaxations with the learned potential PET-MAD and D3(BJ) (72 atoms): 19 s on 8 vCPUs (Intel Xeon).", "search for the step's paths with the learned potential PET-MAD and D3(BJ) (76 atoms): 989 s on 16 vCPUs (Intel Xeon).", "r²SCAN+rVV10 relaxation in our DFT code, with the learned potential PET-MAD choosing the steps, 6 runs (72 to 76 atoms): 56 to 241 s each on 16 vCPUs (AMD EPYC, Intel Xeon).", "r²SCAN+rVV10 single point in our DFT code, with a search for lower electronic states, 9 runs (72 to 76 atoms): 93 to 456 s each on 16 vCPUs (AMD EPYC, AMD EPYC 9755, Intel Xeon).", "r²SCAN+rVV10 relaxation of a molecule in our DFT code, with the learned potential PET-MAD choosing the steps (4 atoms): 14 s on 8 vCPUs (AMD EPYC).", "r²SCAN+rVV10 single point of a molecule in our DFT code, with a search for lower electronic states (4 atoms): 15 s on 8 vCPUs (AMD EPYC).", "r²SCAN+rVV10 search for saddles and their ends in our DFT code, with the learned potential PET-MAD choosing the steps (76 atoms): 1,575 s on 16 vCPUs (Intel Xeon).", "rev-vdW-DF2 single point of a molecule in our DFT code, with a search for lower electronic states (4 atoms): 11 s on 8 vCPUs (AMD EPYC).", "RPBE single point of a molecule in our DFT code, with a search for lower electronic states (4 atoms): 7 s on 8 vCPUs (AMD EPYC).", "HSE06-D3(BJ) single point of a molecule in our DFT code, with a search for lower electronic states (4 atoms): 12 s on 8 vCPUs (AMD EPYC).", "ωB97M-V single point of a molecule in our DFT code, with a search for lower electronic states (4 atoms): 36 s on 8 vCPUs (AMD EPYC).", "rev-vdW-DF2 single point in our DFT code, with a search for lower electronic states, 2 runs (72 to 76 atoms): 85 to 138 s each on 16 vCPUs (AMD EPYC, AMD EPYC 9755).", "RPBE single point in our DFT code, with a search for lower electronic states, 2 runs (72 to 76 atoms): 79 to 120 s each on 16 vCPUs (AMD EPYC 9755, Intel Xeon).", "HSE06-D3(BJ) single point in our DFT code, with a search for lower electronic states, 2 runs (72 to 76 atoms): 22 to 23 s each on one H100.", "ωB97M-V single point in our DFT code, with a search for lower electronic states, 2 runs (72 to 76 atoms): 50 to 53 s each on one H100.", "rev-vdW-DF2 single points on 3 structures in our DFT code, with a search for lower electronic states (76 atoms): 240 s on 16 vCPUs (AMD EPYC).", "RPBE single points on 3 structures in our DFT code, with a search for lower electronic states (76 atoms): 250 s on 16 vCPUs (Intel Xeon).", "HSE06-D3(BJ) single points on 3 structures in our DFT code, with a search for lower electronic states (76 atoms): 67 s on one H100.", "ωB97M-V single points on 3 structures in our DFT code, with a search for lower electronic states (76 atoms): 154 s on one H100.", "r²SCAN+rVV10 force constants by finite differences in our DFT code, 4 runs (72 to 76 atoms): 411 to 1,517 s each on 16 vCPUs (AMD EPYC, Intel Xeon).", "r²SCAN+rVV10 force constants by finite differences in our DFT code (4 atoms): 38 s on 8 vCPUs (AMD EPYC).", "search for the lowest product with the learned potential PET-MAD and D3(BJ) (76 atoms): 238 s on 16 vCPUs (AMD EPYC)."]}